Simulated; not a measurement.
{"series": "Core levels after adsorption of fluorinating gases on amorphous InGaZnO₄ with 6.9 OH per nm²", "what_changes": "the gas", "about": "These values are gathered from the members' own records, and the series may have further members that aren't given here. A pair of members is compared in the methods that have both. The methods disagree on it if two put it in opposite orders, each by more than any stated margin, and it's otherwise too close to tell if one is within that margin. Signs are counted likewise. A percentage is null where the mean size is within the margin. Agreement between methods doesn't show that they're right.", "quantities": [{"quantity": "F 1s binding energy from the clean face's vacuum level, in eV", "methods_and_checks": ["Plane-wave PAW DFT in VASP 6.6.1, as the difference of total energies with and without a core hole, corrected on a surface for the hole's periodic images. Each functional takes the same structure, which r²SCAN+rVV10 in our DFT code relaxed, mostly from a learned potential's proposal. Each element's binding energies are tied to one measured line, so the functionals' agreement on their size shows little, and it's their changes between members that test them. The runs have a frozen core, and on our test molecules r²SCAN's 2p shifts of Al, Si, P and S were on average 6 to 7% larger than all-electron PySCF's, by up to 0.6 eV, and some metals' were off by as large a share or more. A small shift whose initial- and final-state parts nearly cancel can be off by a larger one. A member with unlike atoms of an element gives the sort that its note names. Unless the quantity names an element, that atom can be of another element from one member to the next, as the one that binds comes first. Outside metals each face has its own zero, its vacuum level, so a change of binding energy between faces includes that of their potentials, and spectra wouldn't show it as it stands. Members can differ in their site and coverage, and their own records have the known errors."], "members": [{"member": "HF", "note": "1s of F in HF (which has no bond to the surface), bonded to H; its sort is unchecked against measurements", "r²SCAN": 689.45, "HSE06": 689.39, "PBEsol": 689.43}, {"member": "ClF3", "note": "1s of F in ClF3 (which has no bond to the surface), bonded to Cl; the mean of 1 at 689.89 and 2 at 690.51 in r²SCAN; its own record has a doubt; its sort is unchecked against measurements. At least one line's energy was slow to settle, probably as electrons drifted into a level that the hole pulls down, so every functional's value may include some or all of that transfer. At least one line's values, but for PBEsol's, are from a second start, which stops sooner, with less transfer of electrons, and where a transfer is real the first may be the better.", "HSE06": 690.32, "PBEsol": 690.2}, {"member": "XeF2", "note": "1s of F in XeF2 (which has no bond to the surface), bonded to Xe; its own record has a doubt; its sort is unchecked against measurements. Its energy was slow to settle, probably as electrons drifted into a level that the hole pulls down, so every functional's value may include some or all of that transfer. Its values, but for PBEsol's, are from a second start, which stops sooner, with less transfer of electrons, and where a transfer is real the first may be the better.", "PBEsol": 689.91}]}]}